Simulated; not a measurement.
{"formula": "Y4Pd3Pt", "space_group": "Pmm2", "property": "relaxed structure and formation energy", "method": {"name": "r²SCAN", "program": "dft", "known_error": "On alloys and other crystals with few anions or none in our tests, it missed measured formation enthalpies by 0.05 eV per atom and volumes by 1.5% on average. Its competing phases and elements may have used any of our builds. Put on one zero, their energies agreed within 0.13 meV per atom in nine of ten, but about one magnetic run in fifty ended in another state."}, "notes": ["A learned potential took the relaxation's first steps, and DFT finished it. No distortion of lower symmetry was looked for, except any that an order of spins or orbitals brings, so the crystal may be unstable against one.", "The values with spin–orbit coupling rest on a further run, with no atom moved. All the others leave it out.", "The hull is built from a list of measured and predicted phases of these elements, in the same method. Most of those were relaxed by a learned potential and then loosely by DFT, which in a few left the potential's cell as it was.", "In our tests the cohesive energies of 22 transition metals missed by 0.4 eV per atom on average, and a compound carries its elements' errors in proportion.", "The states at the Fermi level are averaged over about 0.1 eV.", "A label such as Y1 counts that element's sites, in the structure's order.", "The formation energy is relative to hcp Y (ferromagnetic in r²SCAN, unlike the real metal; the moments lower that metal by about 40 meV per Y atom), fcc Pd (ferromagnetic in r²SCAN, unlike the real metal; the moments lower that metal by about 10 meV per Pd atom) and fcc Pt."], "values": {"formation_energy_eV_per_atom": -1.033, "energy_above_hull_meV_per_atom": 2, "cohesive_energy_eV_per_atom": 5.34, "band_gap_eV": 0.0, "states_at_fermi_level_per_eV_per_atom": 0.66, "unenhanced_sommerfeld_coefficient_mJ_per_K2_per_mol_of_atoms": 1.55, "density_g_per_cm3": 8.11, "volume_Å3_per_atom": 22.26, "magnetic_order": "none", "formation_energy_with_spin_orbit_eV_per_atom": -1.023, "band_gap_with_spin_orbit_eV": 0.0, "states_at_fermi_level_with_spin_orbit_per_eV_per_atom": 0.65, "dimensions_of_bonding": 3, "is_polar": true, "nearest_neighbours_Å": {"Pd–Pd": 2.87, "Y–Pt": 2.87, "Y–Pd": 2.88}, "neighbours": {"Y1": "3 Pd (1 at 2.92 and 2 at 3.01 Å), 4 Pt at 2.99 Å and 2 Y at 3.64 Å", "Y2": "5 Pd (1 at 2.93 and 4 at 2.98 Å), 2 Pt at 2.97 Å and 2 Y at 3.64 Å", "Y3": "7 Pd (1 at 2.88, 2 at 2.98 and 4 at 2.99 Å) and 8 Y (2 at 3.68, 2 at 3.76 and 4 at 3.79 Å)", "Y4": "1 Pt at 2.87 Å, 6 Pd (4 at 3.00 and 2 at 3.01 Å) and 8 Y (2 at 3.68, 4 at 3.75 and 2 at 3.76 Å)", "Pd1 and Pd2": "2 Pd at 2.87 Å and 7 Y at 2.92 to 3.01 Å", "Pd3": "7 Y (1 at 2.88, 4 at 2.98 and 2 at 3.01 Å) and 2 Pt at 2.90 Å", "Pt": "7 Y (1 at 2.87, 2 at 2.97 and 4 at 2.99 Å) and 2 Pd at 2.90 Å"}, "shortest_distances_of_other_pairs_Å": {"Pt–Pt": 3.76}, "lowest_mixture_of_other_formulas": [{"formula": "Y3Pd2Pt", "space_group": "P2_1/m", "share_of_atoms": 0.75, "formation_energy_eV_per_atom": -1.073, "structure_is_by_analogy": true}, {"formula": "YPd", "space_group": "Cmcm", "share_of_atoms": 0.25, "formation_energy_eV_per_atom": -0.921, "structure_is_from": "the Materials Project"}], "energy_above_that_mixture_meV_per_atom": 2}, "structure": {"cell": {"a": 3.757, "b": 4.53, "c": 10.465}, "sites": [["Y", "1a", 0, 0, 0], ["Y", "1b", 0, 0.5, 0.2718], ["Y", "1c", 0.5, 0, 0.5001], ["Y", "1d", 0.5, 0.5, 0.7774], ["Pd", "1a", 0, 0, 0.7209], ["Pd", "1b", 0, 0.5, 0.5522], ["Pd", "1c", 0.5, 0, 0.225], ["Pt", "1d", 0.5, 0.5, 0.0516]], "relaxed_in": "r²SCAN", "before_relaxation": {"source": "a calculated one from the Alexandria database", "space_group": "Pmm2", "cell": {"a": 3.734, "b": 4.583, "c": 10.554}, "sites": [["Y", "1a", 0, 0, 0], ["Y", "1b", 0, 0.5, 0.272], ["Y", "1c", 0.5, 0, 0.5001], ["Y", "1d", 0.5, 0.5, 0.7778], ["Pd", "1a", 0, 0, 0.7217], ["Pd", "1b", 0, 0.5, 0.5519], ["Pd", "1c", 0.5, 0, 0.2253], ["Pt", "1d", 0.5, 0.5, 0.0513]]}}, "notes_on_the_results": {"notes": ["Another structure of this formula, one from OQMD in space group Pm, lies 4 meV per atom below the crystal, which counts as a tie, and has nearly the same volume.", "No lower state came from starting with parallel spins."]}, "run_times": {"relaxation_and_ground_state": ["The learned potential PET-MAD, first guess at the structure, which DFT may not use (8 atoms): 11 s on 4 vCPUs (AMD EPYC).", "r²SCAN single point, 5 runs (8 atoms): from 12 s (192 k-points, light settings) to 27 s (192 k-points, spin-polarised, light settings) on 4 vCPUs (AMD EPYC), summing to 99 s.", "r²SCAN relaxation, 2 runs (8 atoms, 5 steps): 11 s (210 k-points) and 18 s (480 k-points) on 16 vCPUs (AMD EPYC).", "r²SCAN single point with band energies (8 atoms, 252 k-points, bands at 237 k-points): 14 s on 16 vCPUs (AMD EPYC).", "r²SCAN single point with density of states (8 atoms, 120 k-points, 960-point k-mesh for the density of states): 11 s on 16 vCPUs (AMD EPYC).", "r²SCAN+SOC single point with density of states (8 atoms, 120 k-points, 960-point k-mesh for the density of states): 37 s on 16 vCPUs (AMD EPYC).", "Together these used 32 vCPU-minutes."]}}